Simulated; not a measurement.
{"formula": "Sr2Mn2O4Te", "space_group": "Pnma", "property": "electric field gradients and quadrupole couplings", "method": {"name": "r²SCAN", "program": "dft", "known_error": "In our tests on 74 crystals, none a known magnet or with a U, 83 quadrupole couplings lay typically 10% from the measured ones, but small ones can be far off, and in four salts with nearly degenerate d orbitals Fe's Mössbauer splittings were mostly 1.6 to 3 times too large."}, "notes": ["The gradients are for atoms at rest. Vzz is the tensor's principal value of largest size. A coupling is the size of eQVzz/h, for the isotope's tabulated quadrupole moment Q (Stone, IAEA, INDC(NDS)-0833, 2021). A site's number counts its element's sites in the structure's order.", "Spin–orbit coupling is left out, which can move the gradients at and beside Te. In our tests it moved some heavy elements' by next to nothing, and Bi's in Bi₂Se₃ by over half.", "The gradients are those of the magnetic state, whose order, uneven filling of the orbitals or slight distortion can give a site a gradient or an asymmetry that the structure's symmetry forbids. Where it makes a site's atoms differ, the largest is given. An NQR line leaves out the hyperfine field of that order, which would split it.", "The remaining notes are on the crystal's structure and ground state.", "r²SCAN can choose the wrong magnetic order, or give one to a crystal that really has none."], "caution": "Some of these results are doubtful; see the notes after them.", "values": {"sites": {"Sr": {"Vzz_1e21_V_per_m2": -9.07, "asymmetry": 0.79, "isotope": "87Sr", "quadrupole_coupling_size_MHz": 66.9, "highest_NQR_line_MHz": 10.6}, "Mn1": {"Vzz_1e21_V_per_m2": 6.09, "asymmetry": 0.66, "Vzz_axis": "at 89° to its shortest bond (to O)", "isotope": "55Mn", "quadrupole_coupling_size_MHz": 48.6, "highest_NQR_line_MHz": 13.6}, "Mn2": {"Vzz_1e21_V_per_m2": -3.78, "asymmetry": 0.95, "Vzz_axis": "along a", "isotope": "55Mn", "quadrupole_coupling_size_MHz": 30.2, "highest_NQR_line_MHz": 8.05}, "O1": {"Vzz_1e21_V_per_m2": -4.21, "asymmetry": 0.52, "isotope": "17O", "quadrupole_coupling_size_MHz": 2.6, "highest_NQR_line_MHz": 0.745}, "O2": {"Vzz_1e21_V_per_m2": -4.57, "asymmetry": 0.25, "isotope": "17O", "quadrupole_coupling_size_MHz": 2.83, "highest_NQR_line_MHz": 0.838}, "Te": {"Vzz_1e21_V_per_m2": 9.02, "asymmetry": 0.08}}}, "structure": {"cell": {"a": 9.604, "b": 10.443, "c": 6.35}, "sites": [["Sr", "8d", 0.1271, 0.0431, 0.2373], ["Mn", "4c", 0.1256, 0.25, 0.7363], ["Mn", "4c", 0.3795, 0.25, 0.5427], ["O", "8d", 0.0249, 0.1296, 0.9008], ["O", "8d", 0.2327, 0.1279, 0.5795], ["Te", "4c", 0.3804, 0.25, 0.0832]], "relaxed_in": "r²SCAN", "starting_structure": "a guess, made by putting other elements into another crystal's structure, and relaxing or resizing it with learned potentials"}, "ground_state": {"method": "r²SCAN", "program": "dft", "energy_above_hull_meV_per_atom": 0, "magnetic_order": "antiferromagnetic"}, "notes_on_the_results": {"notes": ["By Löwdin's projections, Mn1's d orbitals hold 5.16 electrons, and dxy + dx²−y² − (dxz + dyz)/2 − dz² is −0.37, with z along the axis of Vzz; Mn2's d orbitals hold 5.19 electrons, and dxy + dx²−y² − (dxz + dyz)/2 − dz² is +0.18, with z along the axis of Vzz. These counts move charge from anions to cations, so they compare only between sites with like neighbours, and to about 0.03 electron. A positive imbalance makes Vzz more positive, but uneven p orbitals, which aren't counted, often outweigh it.", "Where the asymmetry is near 1, Vzz's sign and axis say little.", "The remaining notes are on the crystal's structure and ground state.", "Without a U, the gap in r²SCAN of a compound with moments on an open d shell can be several times too narrow."]}, "run_times": {"this_property": ["r²SCAN single point with electric field gradients (36 atoms, 60 k-points, spin-polarised): 1.7 min on 16 vCPUs (AMD EPYC).", "r²SCAN single point (36 atoms, 60 k-points, spin-polarised): 2.1 min on 16 vCPUs (AMD EPYC).", "Together these used 61 vCPU-minutes."]}}